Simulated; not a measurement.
{"formula": "InGaP2", "space_group": "P-4m2", "property": "core-level binding energy in X-ray photoemission", "of": {"line": "Ga 2p3/2"}, "method": {"name": "HSE06 without the valence electrons' spin–orbit coupling, with a core electron taken out of one atom in a supercell of 32 atoms, and the valence electrons relaxed (ΔSCF)", "program": "dft", "known_error": "In our tests without moments, this calculation in HSE06 put 15 measured lines of elements past Ti too low by 0.4 to 2.8 eV, so only differences between one element's crystals should be set against measurements."}, "notes": ["The hole leaves the supercell charged. The DFT code adds 0.24 eV for its periodic images, with the electrons' permittivity of 9.6 to 9.7 that it gives in r²SCAN.", "Counted from the valence band's top, an energy tells as much of that top as of the atom's charge, and a spectrum that is counted from the Fermi level would lie higher.", "The energies are the calculation's own, with no measured line to set their scale. In the supercell, the DFT code's search for a lower state of the electrons was off. Satellites, vibrations and surfaces are left out.", "The remaining notes are on the crystal's structure and ground state.", "The gap in r²SCAN is typically 20 to 30% too narrow, by our tests."], "caution": "The crystal's structure or ground state is in some doubt; see the notes after the results.", "structure": {"cell": {"a": 4.002, "c": 5.718}, "sites": [["In", "1a", 0, 0, 0], ["Ga", "1c", 0.5, 0.5, 0.5], ["P", "2g", 0, 0.5, 0.2714]], "relaxed_in": "r²SCAN", "starting_structure": "an ordered model of a disordered alloy, made by putting other elements into a structure from the Materials Project or the Crystallography Open Database and relaxing it with the learned potential PET-OMat"}, "values": {"binding_energy_from_the_valence_band_top_eV": 1113.63, "counted_from": "the valence band's top"}, "ground_state": {"method": "r²SCAN", "program": "dft", "energy_above_hull_meV_per_atom": 29, "magnetic_order": "none"}, "notes_on_the_results": {"notes": ["The same calculation in plain r²SCAN gives 1119.28 eV. Part of that difference is the core's own, and alike in all of the element's crystals.", "The remaining notes are on the crystal's structure and ground state.", "Another structure of this formula, one from Alexandria in space group I-42d, lies 17 meV per atom below the crystal."]}, "run_times": {"this_property": ["HSE06 single point (4 atoms, 128 k-points): 7 s on 16 vCPUs (AMD EPYC).", "r²SCAN DFPT permittivity and Born charges with their ground state (4 atoms, 245 k-points, 1,521-point k-mesh for the density and further k-points of its own for the field's response): 58 s on 4 vCPUs (AMD EPYC).", "pydefect, image-charge correction: 2 s on 4 vCPUs (AMD EPYC).", "HSE06 ΔSCF core-level binding energy from a ground state and a spin-polarised core-hole run (32 atoms, 16 k-points): 10 min on 16 vCPUs (AMD EPYC).", "r²SCAN single point (4 atoms, 128 k-points): 3 s on 4 vCPUs (AMD EPYC).", "r²SCAN ΔSCF core-level binding energy from a ground state and a spin-polarised core-hole run (32 atoms, 16 k-points): 37 s on 16 vCPUs (AMD EPYC).", "Together these used 3.0 vCPU-hours."]}}